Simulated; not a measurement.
{"formula": "VBO3", "space_group": "R-3c", "property": "relaxed structure and ground state", "method": {"name": "SCAN", "program": "VASP 6.6.1", "in_general": "The crystal is relaxed with density functional theory in VASP, a plane-wave PAW code, using SCAN, a meta-GGA functional, with spin. DFT starts from a learned potential's guess (PET-MAD or PET-OMat) where that lies near the starting structure, and from the starting structure too where the guess goes far. A few collinear magnetic orders are tried wherever a moment survives, and the relaxation keeps the starting symmetry unless such an order lowers it. All this is at 0 K, for perfectly ordered crystals, without zero-point energy, spin–orbit coupling, a Hubbard U or long-range dispersion forces. VASP gives the energies, forces and stresses, and our own optimiser moves the atoms and the cell, with the stress corrected for the finite cutoff."}, "values": {"volume_Å3_per_atom": 8.92, "density_g_per_cm3": 4.09, "formation_energy_eV_per_atom": -2.689, "band_gap_eV": 0.57, "least_direct_gap_eV": 0.63, "magnetic_order": "ferromagnetic", "net_spin_moment_μB_per_formula_unit": 2.0, "largest_atomic_spin_moment_μB": 1.59}, "structure": {"cell": {"a": 4.615, "c": 14.5}, "sites": [["V", "6b", 0, 0, 0], ["B", "6a", 0, 0, 0.25], ["O", "18e", 0.2979, 0, 0.25]], "relaxed_in": "SCAN", "starting_structure": "a measured one from the Crystallography Open Database", "before_relaxation": {"space_group": "R-3c", "cell": {"a": 4.62, "c": 14.509}, "sites": [["V", "6b", 0, 0, 0], ["B", "6a", 0, 0, 0.25], ["O", "18e", 0.3003, 0, 0.25]]}}, "measured": ["Measured at an unlisted temperature: a = 4.620 Å and c = 14.509 Å (Huppertz and Haberer, Zeitschrift für Naturforschung B 63, 713, 2008; COD 7209472). That crystal was made under high pressure. The relaxed volume is 0.3% smaller. In the measured cell, the relaxed fractional coordinates put every atom within 0.02 Å of its measured place."], "notes_on_the_results": {"notes": ["Relaxed VBO₃: space group R-3c, 10 atoms in the primitive cell, 8.92 Å³ per atom, 4.09 g/cm³", "Neighbours: V has 6 O at 2.03 Å [VO₆ octahedron]. B has 3 O at 1.38 Å. O has 1 B at 1.38 Å and 2 V at 2.03 Å. The shortest V–V distance is 3.60 Å.", "Formation energy: −2.689 eV per atom, from bcc V (space group Im-3m, ferromagnetic in SCAN, unlike the real metal), α-rhombohedral B (space group R-3m) and O₂ molecules.", "Magnetism: ferromagnetic, with a net moment of 2.00 μB per formula unit (μ₀M = 0.523 T). The moments within atomic spheres, whose radii are about 0.4 of each atom's shortest bond and so grow with it, are V 1.59 μB.", "This is the lowest state found from eight collinear starts. On the structure relaxed from parallel spins, rougher runs with fewer k-points give the states these energies in meV per V, by the share of V–V pairs that are opposed: parallel, 0; 1/6 at 3.60 Å and 1/3 at 4.62 Å, +2.5; 1/3 at 3.60 Å and 2/3 at 4.62 Å, +6.8; half at 3.60 Å and 2/3 at 4.62 Å, +9.8; all at 3.60 Å and none at 4.62 Å, +24. With each relaxed and with the full k-points, the best other state of short period lies 7.6 meV per V higher. An order that turns over less often, as with two layers up and two down, or unevenly, as with one spin in four, lies closer to parallel spins, at +3.8 meV per V with the full k-points, but isn't counted as the best other state. The list leaves out further states, from +13.2 up.", "Band gap (SCAN): 0.57 eV, indirect, from a point near k = (0, 0.24, 0.59) to Γ. Both edges belong to the majority spin. The least direct gap within one spin is 0.63 eV, at Γ. Here k is in the reciprocal axes of the conventional cell."]}, "run_times": {"this_calculation": ["The learned potential PET-OMat, first guess at the structure, which DFT may not use (10 atoms): 8 s on 4 vCPUs (AMD EPYC).", "VASP, SCAN single point, 11 runs: from 1.8 min (10 atoms, 100 k-points, light settings) to 20 min (20 atoms, 64 k-points, spin-polarised, light settings) on 4 vCPUs (AMD EPYC), summing to 80 min.", "VASP, SCAN single point, 3 runs (spin-polarised): from 9.9 min (40 atoms, 32 k-points, light settings) to 37 min (40 atoms, 72 k-points) on 16 vCPUs, summing to 60 min.", "The learned potential PET-OMat, finite-difference Hessian to precondition DFT's relaxation, 5 runs: from 7 s (10 atoms) to 13 s (40 atoms) on 4 vCPUs, summing to 51 s.", "VASP, SCAN relaxation, 3 runs (10 atoms, spin-polarised, 3 steps): from 5.2 min (100 k-points) to 9.2 min (288 k-points) on 16 vCPUs (AMD EPYC), summing to 23 min.", "VASP, SCAN relaxation, 2 runs (spin-polarised, 3 steps): 19 min (20 atoms, 144 k-points) and 44 min (40 atoms, 72 k-points) on 32 vCPUs (AMD EPYC).", "VASP, SCAN single point with band energies (10 atoms, 288 k-points, bands at 180 k-points, spin-polarised): 9.5 min on 16 vCPUs (AMD EPYC).", "Together these used 63 vCPU-hours."]}}